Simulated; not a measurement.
{"formula": "C14H10F2O4S2", "space_group": "P-1", "property": "Bader charges", "method": {"name": "r²SCAN+rVV10, with Bader's analysis of the density", "program": "our DFT code", "known_error": "In our tests on over 100 crystals, our DFT code's and VASP's mean charges of an element differed by 0.01 e in the median, and by about 0.3 e at most, in perchlorates, where our DFT code's match a calculation with all the electrons."}, "notes": ["Sites are numbered by element in the order of the structure's list, and are given only where an element's atoms differ by 0.05 e or more.", "A Bader charge is not an oxidation state: in a salt it's usually smaller, and in an alloy it also counts how the atoms share the space.", "Our own script averages the atoms' charges, and gives any maximum of the density on a bond between two like atoms of a non-metal or metalloid to those atoms.", "The remaining notes are on the crystal's structure and ground state.", "In a crystal of molecules, the gap in r²SCAN+rVV10 was typically 35 to 45% narrower than by G₀W₀ in our tests."], "values": {"mean_charges_e": {"C": 0.32, "H": 0.07, "O": -1.1, "S": 0.32, "F": -0.69}, "charges_of_unlike_sites_e": {"C1": 0.47, "C2": 0.48, "C3": 0.35, "C4": 0.33, "C5": -0.19, "C6": -0.2, "C7": 0.47, "C8": 0.06, "C9": 0.04, "C10": 1.07, "C11": 0.05, "C12": 0.03, "C13": 0.47, "C14": 1.07, "H1": 0.06, "H2": 0.03, "H3": 0.07, "H4": 0.05, "H5": 0.05, "H6": 0.03, "H7": 0.12, "H8": 0.08, "H9": 0.03, "H10": 0.15}, "mean_basin_volumes_Å3": {"C": 8.4, "H": 6.4, "O": 13.3, "S": 24.3, "F": 16.9}}, "structure": {"cell": {"a": 6.697, "b": 10.086, "c": 10.554, "alpha": 101.58, "beta": 104.42, "gamma": 99.44}, "sites": [["C", "2i", 0.0732, 0.444, 0.1564], ["C", "2i", 0.1673, 0.4361, 0.2989], ["C", "2i", 0.25, 0.0068, 0.1262], ["C", "2i", 0.2554, 0.7973, 0.6479], ["C", "2i", 0.2571, 0.8973, 0.3133], ["C", "2i", 0.2681, 0.8529, 0.4351], ["C", "2i", 0.2687, 0.3519, 0.7139], ["C", "2i", 0.2856, 0.8769, 0.0941], ["C", "2i", 0.2884, 0.814, 0.2027], ["C", "2i", 0.3048, 0.6659, 0.2002], ["C", "2i", 0.3234, 0.6985, 0.5723], ["C", "2i", 0.3301, 0.7317, 0.4493], ["C", "2i", 0.3662, 0.3256, 0.8484], ["C", "2i", 0.4125, 0.6512, 0.3446], ["H", "2i", 0.0965, 0.6005, 0.8807], ["H", "2i", 0.0801, 0.4801, 0.3661], ["H", "2i", 0.102, 0.2999, 0.674], ["H", "2i", 0.1499, 0.391, 0.0878], ["H", "2i", 0.1679, 0.3295, 0.3052], ["H", "2i", 0.285, 0.4635, 0.7236], ["H", "2i", 0.3106, 0.8305, -0.0004], ["H", "2i", 0.3024, 0.3764, 0.9256], ["H", "2i", 0.3383, 0.2136, 0.8412], ["H", "2i", 0.3745, 0.6106, 0.6034], ["O", "2i", 0.0949, 0.5871, 0.1523], ["O", "2i", 0.368, 0.295, 0.6162], ["O", "2i", 0.3838, 0.5095, 0.3459], ["O", "2i", 0.4106, 0.6146, 0.1073], ["S", "2i", 0.2012, 0.931, 0.5752], ["S", "2i", 0.2187, 0.0553, 0.2851], ["F", "2i", 0.2374, 0.0961, 0.0486], ["F", "2i", 0.2353, 0.8021, 0.7714]], "relaxed_in": "r²SCAN+rVV10", "starting_structure": "a measured one from the Crystallography Open Database"}, "ground_state": {"method": "r²SCAN+rVV10", "program": "our DFT code", "energy_above_hull_meV_per_atom": 350, "magnetic_order": "none"}, "notes_on_the_results": {"notes": ["The basins leave out 3% of the cell, where the density is under 0.001 electrons per bohr³.", "The remaining notes are on the crystal's structure and ground state.", "Its volume ends 6% smaller than in the measured structure from which it began. The calculation leaves out thermal and zero-point expansion."]}, "run_times": {"this_property": ["Our DFT code, r²SCAN+rVV10 single point with Bader charges (64 atoms, 60 k-points): 55 s on 16 vCPUs (Intel Xeon)."]}}